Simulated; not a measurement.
{"formula": "NdPdScTe3", "space_group": "P2_1/m", "property": "optical response and colour of a metal", "method": {"name": "r²SCAN+rVV10", "program": "our DFT code", "known_error": "In our tests on 21 metals, its reflectance near 633 nm missed the measured one by 4 percentage points in the median, but by 19 to 28 in copper, TiN and AuAl₂, and in an earlier test by 38 in VN."}, "notes": ["The spectrum is that of independent particles, without local fields or spin–orbit coupling. The free electrons' damping isn't calculated, but taken as 0.1 eV. The transitions between bands are smeared by 0.1 eV, and their lifetimes, which would smooth peaks and dips, are left out.", "A reflectance is a flat surface's at normal incidence, and the colour is that of its mirror reflection in daylight. They and ε are means over polarisations. The film is free-standing and has that mean ε, and the sunlight is AM1.5G. The sphere is far smaller than the wavelength, and a value for a range is a mean over photon energy.", "The 4f electrons of Nd are held in the core, so every transition from or to them is missing.", "The remaining notes are on the crystal's structure and ground state.", "Nd is calculated as trivalent, with its 4f electrons held in the core, so their moment and levels are left out. Its PAW file is pslibrary's, regenerated with an added f projector that was set by agreement with VASP.", "The ground state's values with spin–orbit coupling are our DFT code's without it, plus the changes that VASP finds in r²SCAN, since our DFT code can't add it with our PAW files that hold 4f electrons in the core."], "caution": "The crystal's structure or ground state is in some doubt; see the notes after the results.", "structure": {"cell": {"a": 7.861, "b": 4.15, "c": 10.002, "beta": 102.96}, "sites": [["Nd", "2e", 0.2108, 0.25, 0.2955], ["Pd", "2e", 0.0854, 0.25, 0.5925], ["Sc", "2e", 0.6855, 0.25, 0.179], ["Te", "2e", 0.0742, 0.25, 0.8587], ["Te", "2e", 0.5857, 0.25, 0.8642], ["Te", "2e", 0.7094, 0.25, 0.464]], "relaxed_in": "r²SCAN+rVV10", "starting_structure": "a calculated one from the Alexandria database"}, "values": {"unscreened_plasma_energy_of_free_electrons_eV": null, "polarisation_of_plasmon_and_onset": "none, as they are those of the mean ε", "lowest_plasmon_eV": null, "interband_onset_eV": null, "reflectance_percent": {"450 nm": 41, "550 nm": 43, "633 nm": 44, "650 nm": 44}, "permittivity_at_633_nm": {"ε1": 15, "ε2": 15}, "interband_ε2": {"0.5 eV": 3.3, "0.75 eV": 3.8, "1 eV": 4.8, "1.25 eV": 5.5, "1.5 eV": 7.3, "2 eV": 15, "3 eV": 12, "5 eV": 8.9}, "colour_CIELAB": {"L*": 72, "a*": 0, "b*": 3, "C*": 3}, "sunlight_absorbed_by_an_opaque_piece_percent": 60, "daylight_through_a_10_nm_film_percent": 28, "width_of_hyperbolic_range_eV": 0.0, "absorption_of_a_small_sphere_in_water_um2_per_um3": {"400 to 700 nm": 11, "700 to 1350 nm": 2.2}, "mean_interband_ε2_from_800_to_2500_nm": 4.9}, "ground_state": {"method": "r²SCAN+rVV10", "program": "our DFT code", "energy_above_hull_meV_per_atom": 0, "magnetic_order_without_4f_moments": "none"}, "notes_on_the_results": {"notes": ["In this method it is a semimetal, whose few free carriers depend on how the Fermi level is smeared. Their plasma energy comes out about 0.7 eV (0.8 nearly perpendicular to the bc plane, 0.8 along b and 0.4 at 3° from c), which is too rough to count as a value, and the plasmon gets none either.", "Up to 8 eV, the mean ε₂ of the transitions between bands has a local peak of 15 at 2.2 eV. It is already over 1 at 0.3 eV, the lowest energy that is looked at, so no onset is given.", "At 633 nm, depending on the polarisation, the reflectance runs from 42 to 46%, a contrast of 4 points.", "The absorption of a small sphere of it in water has no strong, clear peak between 0.5 and 5 eV, but rises to 48 μm² per μm³ by 5 eV. The sphere's plasmon needs ε₁ near −3.5 and a small ε₂.", "From 5.56 eV to 6.48 eV, ε₁ is negative for one polarisation and positive for another, and that is the widest of several such stretches. But to count as hyperbolic it has to be larger in size than ε₂ in both, and no such range is 0.05 eV wide. Within that stretch it comes nearest at 6.18 eV, where ε is −0.66 + 7.3i at 32° from c and 0.66 + 7.1i at 45° from a.", "The remaining notes are on the crystal's structure and ground state.", "The ground state's bands, in r²SCAN+rVV10, touch or overlap only slightly, and that functional can close a real gap."]}, "run_times": {"this_property": ["Our DFT code, r²SCAN+rVV10 single point with independent-particle optics (12 atoms, 192 k-points, 206 bands, k·p interpolation between the k-points): 2.1 min on 16 vCPUs (Intel Xeon)."]}}